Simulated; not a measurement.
{"formula": "CoNb2O6", "space_group": "Pbcn", "property": "relaxed structure and ground state", "method": {"name": "r²SCAN+D4", "program": "dft", "in_general": "The crystal is relaxed with density functional theory in a plane-wave PAW code, using r²SCAN+D4, with spin. That is r²SCAN, a meta-GGA functional, with the D4 correction for dispersion forces. DFT starts from a learned potential's guess (PET-MAD or PET-OMat) where that lies near the starting structure, and from the starting structure too where the guess goes far. A few collinear magnetic orders are tried wherever a moment survives, and the relaxation keeps the starting symmetry unless such an order lowers it. All this is at 0 K, for perfectly ordered crystals, without zero-point energy, spin–orbit coupling or a Hubbard U. D4 adds an attraction between pairs of atoms, whose strength goes by their elements, their numbers of neighbours and their estimated charges, and a term for triples. For many elements the pairs' strength can change abruptly with the number of neighbours, which put steps of up to 40 meV per atom in the energies of their measured crystals as we scaled the cells. Such steps turned up with Be, Na, Mg, K, Ca, Cr, Mn, Fe, Co, Ni, Rb, Sr, Tc, Ru, Pd, In, Sn, Cs, Ba, Eu, Re, Os, Tl and Pb, though seldom with some of them. Smaller ones, of up to about 7 meV per atom, also turned up with some of the other elements, most often Mo and W."}, "notes": ["The dispersion term of r²SCAN+D4 can change abruptly with an atom's number of neighbours. As we scaled measured crystals' cells, this put steps of up to 9 meV per atom in the energies of some with Co. We didn't check this crystal or its elements' references for such a step. One could make its cell and energy wrong."], "caution": "Some of these results are doubtful; see the notes after them.", "values": {"volume_Å3_per_atom": 11.21, "density_g_per_cm3": 5.61, "formation_energy_eV_per_atom": -2.587, "band_gap_eV": 1.44, "least_direct_gap_eV": 1.46, "magnetic_order": "ferromagnetic", "net_spin_moment_μB_per_formula_unit": 3.0, "largest_atomic_spin_moment_μB": 2.54}, "structure": {"cell": {"a": 14.081, "b": 5.708, "c": 5.022}, "sites": [["Co", "4c", 0, 0.1565, 0.25], ["Nb", "8d", 0.1593, 0.3179, 0.7447], ["O", "8d", 0.0783, 0.1178, 0.9088], ["O", "8d", 0.0947, 0.3934, 0.4203], ["O", "8d", 0.2445, 0.3773, 0.0737]], "relaxed_in": "r²SCAN+D4", "starting_structure": "a measured one from the Crystallography Open Database", "before_relaxation": {"space_group": "Pbcn", "cell": {"a": 14.148, "b": 5.712, "c": 5.045}, "sites": [["Co", "4c", 0, 0.1818, 0.25], ["Nb", "8d", 0.1616, 0.3242, 0.7445], ["O", "8d", 0.0753, 0.1153, 0.8884], ["O", "8d", 0.0952, 0.3966, 0.4329], ["O", "8d", 0.2477, 0.3762, 0.0693]]}}, "measured": ["Measured at an unlisted temperature: a = 14.148 Å, b = 5.712 Å and c = 5.045 Å (Weitzel, Zeitschrift für Kristallographie 144, 238, 1976; COD 8103680). The relaxed volume is 1.0% smaller. In the measured cell, the relaxed fractional coordinates put every atom within 0.15 Å of its measured place."], "notes_on_the_results": {"notes": ["Relaxed CoNb₂O₆: space group Pbcn, 36 atoms in the primitive cell, 11.21 Å³ per atom, 5.61 g/cm³", "Neighbours: Co has 6 O (2 at 2.05, 2 at 2.07 and 2 at 2.08 Å) [CoO₆ octahedron, angles 82 to 99°]. Nb has 6 O at 1.81 to 2.28 Å [NbO₆ octahedron, uneven bonds, angles 76 to 106°]. O1 has 1 Nb at 1.81 Å and 2 Co at 2.05 and 2.07 Å. O2 has 2 Nb at 1.92 and 2.08 Å and 1 Co at 2.08 Å. O3 has 3 Nb (1 at 1.95, 1 at 2.07 and 1 at 2.28 Å). The shortest Co–Co distance is 3.08 Å, Nb–Nb 3.26 Å and Co–Nb 3.47 Å.", "Formation energy: −2.587 eV per atom, from ferromagnetic fcc Co (space group Fm-3m; r²SCAN+D4 puts this form 26 meV per atom lower than hcp Co), bcc Nb (space group Im-3m) and O₂ molecules.", "Magnetism: undecided, since the lowest states are too close to rank with confidence. One has opposed spins and no net moment, and the results here are for another, which is ferromagnetic, with a net moment of 3.00 μB per formula unit (μ₀M = 0.346 T). The moments within atomic spheres, whose radii are about 0.4 of each atom's shortest bond and so grow with it, are Co 2.54, O1 0.06 μB.", "No state is clearly lower than this one, of those found from 12 collinear starts. On the structure relaxed from parallel spins, rougher runs with fewer k-points give the states these energies in meV per Co, by the share of Co–Co pairs that are opposed: none at 3.08 Å, all at 4.66 Å, all at 5.71 Å and half at 7.55 Å, −0.6; none at 3.08 Å, none at 4.66 Å, none at 5.71 Å and half at 7.55 Å, 0.0; none at 3.08 Å, none at 4.66 Å, none at 5.71 Å and all at 7.55 Å, 0.0; parallel, 0; all at 3.08 Å, all at 4.66 Å, none at 5.71 Å and none at 7.55 Å, +4.5. With the full k-points, and relaxed only where that promised a gain, the best other state lies 0.6 meV per Co lower. That is within these runs' error, and here parallel spins are shown. The gap depends on the order: in r²SCAN+D4 and on the same k-points, the other state, with opposed spins and no net moment, has a gap that is 0.08 eV wider. The list leaves out further states, from +0.8 up.", "Band gap (r²SCAN+D4): 1.44 eV, indirect, from Γ to a point near k = (0, 0.3, 0). Both edges belong to the minority spin. The least direct gap within one spin is 1.46 eV, at Γ. Here k is in the reciprocal axes of the conventional cell."]}, "run_times": {"this_calculation": ["The learned potential PET-OMat, first guess at the structure, which DFT may not use (36 atoms): 11 s on 4 vCPUs (Intel Xeon).", "r²SCAN+D4 single point, 8 runs (36 atoms): from 12 s (18 k-points, light settings) to 43 s (24 k-points, spin-polarised) on 4 vCPUs, summing to 3.5 min.", "r²SCAN+D4 single point, 12 runs (spin-polarised): from 7 s (36 atoms, 18 k-points, light settings) to 3.5 min (72 atoms, 48 k-points) on 16 vCPUs, summing to 11 min.", "r²SCAN+D4 relaxation (36 atoms, 24 k-points, spin-polarised, 6 steps): 41 s on 16 vCPUs (Intel Xeon).", "r²SCAN+D4 single point with band energies, 2 runs (36 atoms, 96 k-points, spin-polarised): 41 s (bands at 49 k-points) and 61 s (bands at 11 k-points) on 16 vCPUs (Intel Xeon).", "Together these used 3.7 vCPU-hours."]}}